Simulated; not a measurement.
{"formula": "SrCrF4", "space_group": "I4/mcm", "property": "magnetocrystalline anisotropy and orbital moments", "method": {"name": "r²SCAN with spin–orbit coupling, in the projected form, by second variation, without the spins' canting", "program": "dft", "known_error": "Our tests hardly cover such a crystal, and so don't give its error. r²SCAN has no unique form for spins that can tilt. On 60 random magnets with small cells, in the DFT code but with older PAW data and coarser k-meshes, the spin–orbit part in its multicollinear form, which we trust less, differed from the projected form's by a median of 21%, and had the other sign for 6."}, "notes": ["These values belong to the calculated collinear order, which may well not be the real one, and another order would have others.", "The anisotropy is for 0 K, and includes the dipolar energy. We haven't tested the orbital moments against measurements.", "The remaining notes are on the crystal's structure and ground state.", "In our tests on five chlorides and bromides, the gap in r²SCAN with a U was up to 1.5 eV too narrow. We have tested no fluoride, whose gap may be several eV too narrow.", "r²SCAN+U can choose the wrong magnetic order, or give one to a crystal that really has none.", "With a U, an order of the d orbitals can distort a crystal far more than it really does."], "caution": "Some of these results are doubtful; see the notes after them.", "values": {"anisotropy_constant_MJ_per_m3": -0.41, "anisotropy_energy_meV_per_magnetic_atom": -0.22, "easy_plane_at_right_angles_to": "c", "direction_is_clear_of_the_known_error": null, "field_that_turns_it_out_of_the_plane_T": 1.9, "spin_magnetisation_T": 0.53, "orbital_moments_μB": {"spins along c": {"Cr": -0.01}, "spins along a": {"Cr": -0.021}}}, "structure": {"cell": {"a": 5.688, "c": 10.878}, "sites": [["Sr", "4a", 0, 0, 0.25], ["Cr", "4d", 0, 0.5, 0.5], ["F", "16l", 0.176, 0.676, 0.126]], "relaxed_in": "r²SCAN+U (U = 1 eV on Cr)", "starting_structure": "a calculated one from the Materials Project"}, "ground_state": {"method": "r²SCAN+U", "program": "dft", "energy_above_hull_meV_per_atom": 0, "magnetic_order": "ferromagnetic", "kind_of_order_is_decided_in_this_method": false}, "notes_on_the_results": {"notes": ["These values may be far off, even in sign, since it is an insulator whose Cr has 4 of one spin's d orbitals, and none of the other's, over 80% full.", "Spin–orbit coupling is added to the collinear state by second variation. In r²SCAN the spin moments within atomic spheres are Cr 3.05 μB. This calculation leaves out the U, so its moments and gap differ from the ground state's. Without spin–orbit coupling, and on a rough k-mesh, the gap is about 2.7 eV.", "The spins come out lying in the plane at right angles to c. Along c they cost 0.224 meV per magnetic atom more, so K = −0.41 MJ/m³. In our tests on insulators semilocal functionals have missed by as much as this K, so which direction is easiest is in some doubt.", "In meV per magnetic atom, the energy along a less that along c is made of −0.200 from spin–orbit coupling in second variation and −0.024 from the dipolar fields between the atoms (without a sample's shape). Half the change in each element's spin–orbit energy is Sr −0.001, Cr −0.204, F +0.004. That splits what two elements cause together equally between them, and would add up to the first part if second order were exact.", "Orbital moments are means over a site's atoms, projected on orthogonalised (Löwdin) atomic orbitals, in second variation, and positive where parallel to the atom's spin.", "As a magnet it has no easy axis, and so no magnetic hardness.", "The dipolar part is summed over the spin density of the run without spin–orbit coupling. It leaves out each atom's field on itself, taking an atom to be all the points that lie nearest to it. With touching spheres as the atoms, it would be −0.045 meV per magnetic atom, in place of −0.024.", "In its projected form, r²SCAN sees the spin density only along the direction that is being tested, so a tilt of the spins away from that direction has no exchange field. Symmetry lets the spins cant when they lie along some of these directions. The projected form leaves out the energy of that canting, which can exceed the whole anisotropy, and reverse its sign. Second variation in the multicollinear form, which includes canting but can also give an ion a false anisotropy, above all one of spin ½, would make the whole energy along a less that along c −0.189 meV per magnetic atom, in place of −0.224.", "The finest k-mesh has 600 points, with a smearing of 0.05 eV. The directions are compared by their free energies at that smearing. The PAW data and the cutoff, of 627 eV, are the defaults of the DFT code.", "The remaining notes are on the crystal's structure and ground state.", "The crystal's relaxation moved far from the starting structure.", "Learned potentials relaxed some other structures of this formula and put them higher, and DFT didn't calculate them, so one may still be lower.", "The lowest calculated mixture of competing phases rests on the fitted energy of Cr, with which that metal's compounds are usually off by 0.1 eV for each of its atoms, and seldom by over 0.3. Alloys and other metal-rich compounds of Cr are left out in r²SCAN+U, and one of them might lower the mixture.", "The magnetic order is undecided, since the lowest states are too close to rank with confidence.", "The gap depends on the order: in r²SCAN+U and on the same k-points, another state, with opposed spins and no net moment, has a gap that is 0.18 eV wider."]}, "run_times": {"this_property": ["r²SCAN single point (12 atoms, 75 k-points, spin-polarised): 34 s on 4 vCPUs (Intel Xeon).", "NumPy and SciPy, dipolar sum over the spin density: 19 s on 4 vCPUs (Intel Xeon).", "r²SCAN single point with force-theorem magnetic anisotropy, continued from the converged state, 2 runs (12 atoms, 75 k-points, 600-point k-mesh for the non-self-consistent bands, spin-polarised): 4.0 to 4.4 min each on 4 vCPUs (Intel Xeon).", "Together these used 37 vCPU-minutes."]}}